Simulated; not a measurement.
{"formula": "Sr2InRuO6", "space_group": "C2/m", "property": "Bader charges", "method": {"name": "r²SCAN, with Bader's analysis of the density", "program": "our DFT code", "known_error": "In our tests on over 100 crystals, our DFT code's and VASP's mean charges of an element differed by 0.01 e in the median, and by about 0.3 e at most, in perchlorates, where our DFT code's match a calculation with all the electrons."}, "notes": ["A Bader charge is not an oxidation state: in a salt it's usually smaller, and in an alloy it also counts how the atoms share the space.", "Our own script averages the atoms' charges, and gives any maximum of the density on a bond between two like atoms of a non-metal or metalloid to those atoms.", "The remaining notes are on the crystal's structure and ground state.", "r²SCAN can choose the wrong magnetic order, or give one to a crystal that really has none."], "caution": "The crystal's structure or ground state is in some doubt; see the notes after the results.", "values": {"mean_charges_e": {"Sr": 1.63, "In": 1.99, "Ru": 2.14, "O": -1.23}, "mean_basin_volumes_Å3": {"Sr": 16.1, "In": 10.9, "Ru": 9.6, "O": 12.9}}, "structure": {"cell": {"a": 9.804, "b": 5.669, "c": 5.749, "beta": 125.32}, "sites": [["Sr", "4i", 0.2485, 0, 0.7411], ["In", "2a", 0, 0, 0], ["Ru", "2d", 0, 0.5, 0.5], ["O", "4i", 0.2624, 0, 0.1879], ["O", "8j", 0.0411, 0.2593, 0.3043]], "relaxed_in": "r²SCAN", "starting_structure": "a calculated one, made by putting other elements into a structure from the Materials Project or the Crystallography Open Database and relaxing it with the learned potential PET-OMat"}, "ground_state": {"method": "r²SCAN", "program": "our DFT code", "energy_above_hull_meV_per_atom": 0, "magnetic_order": "antiferromagnetic"}, "notes_on_the_results": {"notes": ["The remaining notes are on the crystal's structure and ground state.", "Without a U, the gap in r²SCAN of a compound with moments on an open d shell can be several times too narrow.", "The ground state leaves out spin–orbit coupling, which is strong on Ru, and can change or remove the moments, and with them the order and any gap."]}, "run_times": {"this_property": ["Our DFT code, r²SCAN single point with Bader charges (20 atoms, 192 k-points, spin-polarised): 66 s on 16 vCPUs (AMD EPYC)."]}}